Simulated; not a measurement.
{"formula": "InPuVCl6", "space_group": "P-31c", "property": "relaxed structure and formation energy", "method": {"name": "r²SCAN+U+rVV10 (U = 1 eV on V)", "program": "dft", "known_error": "On oxides and halides with a U in our tests, it missed measured formation enthalpies by 0.03 eV per atom and volumes by 2% on average."}, "notes": ["A learned potential took the relaxation's first steps, and DFT finished it. No distortion of lower symmetry was looked for, except any that an order of spins or orbitals brings, so the crystal may be unstable against one.", "The values with spin–orbit coupling rest on a further run, with no atom moved and the spins started along c. All the others leave it out. With Pa to Cm we haven't tested the coupling's effect on the formation energy against measurement, and it can differ much between functionals and between programs.", "The hull is built from a list of measured and predicted phases of these elements, in the same method. Most of those were relaxed by a learned potential and then loosely by DFT, which in a few left the potential's cell as it was.", "The energies of the metals with a U, and of O₂, F₂ and Cl₂, each have a shift that is fitted to measured formation enthalpies.", "The density takes Pu's mass number as 244.", "Our list of phases has no other structure of this formula, so none was compared.", "A partly filled 5f shell has several states in r²SCAN, and a calculation can end in one that is up to 0.1 eV per atom above the lowest, with another gap and another ranking of the magnetic orders.", "The moments on plutonium are the spins alone, without the orbital moment, which opposes the spin and is usually as large or larger. The real moments on plutonium, and their order, may be quite different, or they may vanish. With five 5f electrons plutonium's real moment is about 1 μB at most, and with six it is zero, so a larger spin here doesn't mean a larger real moment.", "Plutonium has no stable isotope, so this crystal is radioactive.", "Its gap is called direct or indirect in the zone of the magnetic cell, which is twice as large as the crystal's primitive cell and folds its bands. r²SCAN puts the filled 5f levels of plutonium too high and the empty ones too low, so the real gap may be much wider than r²SCAN's, as it was by 1.5 to 2 eV in our tests of three dioxides.", "With spin–orbit coupling a gap in r²SCAN+U+rVV10 is usually too narrow, so it needn't be nearer the real one than the gap without.", "r²SCAN+U+rVV10 can choose the wrong magnetic order, or give one to a crystal that really has none."], "caution": "Some of these results are doubtful; see the notes after them.", "structure": {"cell": {"a": 6.792, "c": 13.352}, "sites": [["In", "2b", 0, 0, 0], ["Pu", "2c", "1/3", "2/3", 0.25], ["V", "2d", "2/3", "1/3", 0.25], ["Cl", "12i", 0.0256, 0.379, 0.6402]], "relaxed_in": "r²SCAN+U+rVV10 (U = 1 eV on V)", "before_relaxation": {"source": "a calculated one from the Alexandria database", "space_group": "P-31c", "cell": {"a": 6.772, "c": 14.063}, "sites": [["In", "2b", 0, 0, 0], ["Pu", "2c", "1/3", "2/3", 0.25], ["V", "2d", "2/3", "1/3", 0.25], ["Cl", "12i", 0.032, 0.3792, 0.6462]]}}, "values": {"formation_energy_eV_per_atom": -1.77, "energy_above_hull_meV_per_atom": 66, "band_gap_eV": 1.12, "gap_is_direct": true, "least_direct_gap_eV": 1.12, "density_g_per_cm3": 3.88, "volume_Å3_per_atom": 29.63, "magnetic_order": "antiferromagnetic", "kind_of_order_is_decided_in_this_method": true, "net_moment_μB_per_formula_unit": 0.0, "formation_energy_with_spin_orbit_eV_per_atom": -1.755, "band_gap_with_spin_orbit_eV": 0.97, "dimensions_of_bonding": 3, "is_polar": false, "nearest_neighbours_Å": {"V–Cl": 2.5, "Pu–Cl": 2.73, "In–Cl": 3.12}, "neighbours": {"In": "6 Cl at 3.12 Å [InCl₆ octahedron]", "Pu": "6 Cl at 2.73 Å [PuCl₆ octahedron, angles 79 to 95°]", "V": "6 Cl at 2.50 Å [VCl₆ octahedron, angles 87 to 95°]", "Cl": "1 V at 2.50 Å, 1 Pu at 2.73 Å and 1 In at 3.12 Å"}, "shortest_distances_of_other_pairs_Å": {"Pu–V": 3.92}, "lowest_mixture_of_other_formulas": [{"formula": "In2PuCl5", "space_group": "Pnma", "share_of_atoms": 0.444, "formation_energy_eV_per_atom": -1.698, "structure_is_from": "Alexandria"}, {"formula": "VCl2", "space_group": "P-3m1", "share_of_atoms": 0.333, "formation_energy_eV_per_atom": -1.623, "structure_is_from": "the Materials Project"}, {"formula": "PuCl3", "space_group": "P6_3/m", "share_of_atoms": 0.222, "formation_energy_eV_per_atom": -2.43, "structure_is_from": "the Materials Project"}], "energy_above_that_mixture_meV_per_atom": 66}, "notes_on_the_results": {"notes": ["Through its 6 Cl, In shares corners with 6 Pu and 6 V. Through its 6 Cl, Pu shares edges with 3 V, and corners with 6 In. Through its 6 Cl, V shares edges with 3 Pu, and corners with 6 In.", "The formation energy is relative to fcc In, distorted δ-Pu (not its usual form, antiferromagnetic in r²SCAN+rVV10, unlike the real metal), V's fitted energy and Cl₂'s fitted energy.", "In its magnetic order, a distortion strains the crystal by up to 0.7% and shifts atoms by up to 0.03 Å, which is averaged out in the structure that is given.", "Occupations of the d shells' natural orbitals, out of 1 for each spin, with U = 1 eV on V: V, majority 0.99, 0.98, 0.97, 0.16 × 2 and minority 0.13 × 2, 0.03 × 3.", "Its band edges weren't searched for again with spin–orbit coupling, so its gap with that may be too wide."]}, "run_times": {"relaxation_and_ground_state": ["The learned potential PET-OMat, first guess at the structure, which DFT may not use (18 atoms): 9 s on 4 vCPUs (AMD EPYC).", "r²SCAN+U+rVV10 single point, 2 runs (18 atoms, 32 k-points, spin-polarised): 95 s to 2.5 min each on 4 vCPUs (Intel Xeon).", "r²SCAN+U+rVV10 single point, 20 runs (spin-polarised): from 21 s (18 atoms, 100 k-points, light settings) to 12 min (36 atoms, 24 k-points, light settings) on 16 vCPUs, summing to 44 min.", "r²SCAN+U+rVV10 search for the lowest filling of the orbitals (18 atoms, 9 k-points, spin-polarised, light settings): 12 min on 4 vCPUs (Intel Xeon).", "r²SCAN+U+rVV10 relaxation, 11 runs (spin-polarised): from 30 s (18 atoms, 75 k-points, 2 steps) to 76 min (36 atoms, 54 k-points, 8 steps) on 16 vCPUs, summing to 4.3 h.", "r²SCAN+U+rVV10 single point with band energies, 3 runs (36 atoms, spin-polarised): from 2.3 min (6 k-points, bands at 11 k-points) to 5.5 min (54 k-points, bands at 43 k-points) on 16 vCPUs, summing to 12 min.", "r²SCAN+U+rVV10+SOC single point with band energies (36 atoms, 6 k-points, bands at 11 k-points): 15 min on 32 vCPUs (Intel Xeon).", "Together these used 93 vCPU-hours."]}}